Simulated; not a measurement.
{"formula": "MnVO4", "space_group": "Cmcm", "property": "phonon spectrum", "method": {"name": "harmonic phonons by finite displacements in r²SCAN+U", "program": "Our DFT code for the forces and phonopy 4.13 for the interpolation, with our own scripts for the force constants and sums", "known_error": "In our tests of r²SCAN, 11 of 136 crystals with a measured structure had an imaginary mode, and in 7 crystals whose lowest mode was at 20i to 73i cm⁻¹, VASP's lay within 9 cm⁻¹ of it."}, "notes": ["The force constants are from frozen waves at 6 distinct wavevectors, on a superlattice that is at least 9 Å across.", "The LO–TO splitting is from Born charges and ε∞ found by perturbation theory in our DFT code with PBEsol+U, on the crystal as relaxed in PBEsol+U, with a U of 3.9 eV on Mn and 2.4 eV on V, so the longitudinal modes and the highest frequency are less sure than the rest.", "The optical frequencies at Γ are without the shift of the longitudinal modes.", "The zone's boundary is listed only where a wave doubles the cell.", "The dispersion's lines are in the reciprocal axes of the conventional cell, and run from Γ up to the wave that doubles the primitive cell. A point with * is interpolated, which is least sure for the lowest branches, and can make a real mode imaginary. At ζ = 0 the longitudinal modes have their shift for that direction. On a superlattice under 10 Å across, a low mode with * can be off by half or more, as one was in our test of HfVGe. A mode with * that lies below the lowest calculated one may be the interpolation's own error.", "A negative frequency is an imaginary one.", "Wavevectors q are in the reciprocal axes of the conventional cell. After ≡ comes the shortest equivalent one.", "The remaining notes are on the crystal's structure and ground state.", "In our tests on oxides, the gap in r²SCAN with a U missed measured ones by 0.5 eV on average, and was about as often too wide as too narrow.", "r²SCAN+U can choose the wrong magnetic order, or give one to a crystal that really has none."], "caution": "Some of these results are doubtful; see the notes after them.", "values": {"has_imaginary_modes": true, "most_imaginary_frequency_cm-1": -213, "most_imaginary_at": "q = (1/2, 1/2, 0)", "highest_frequency_cm-1": 992, "optical_frequencies_at_gamma_cm-1": [-195, -154, 162, 173, 178, 182, 220, 229, 256, 256, 274, 278, 325, 338, 354, 357, 366, 384, 384, 388, 389, 435, 461, 478, 485, 576, 694, 758, 769, 772, 887, 901, 906], "highest_longitudinal_frequency_at_gamma_cm-1": 991, "frequencies_at_zone_boundary_cm-1": {"q = (1/2, 1/2, 0)": [-213, 88, 106, 131, 184, 185, 196, 197, 215, 220, 224, 256, 268, 271, 280, 283, 311, 328, 341, 354, 370, 377, 390, 409, 444, 454, 494, 500, 679, 725, 759, 782, 837, 887, 896, 945], "q = (1, 0, 0) ≡ (0, 1, 0)": [-207, -144, 114, 115, 153, 165, 168, 188, 211, 212, 220, 242, 249, 252, 266, 273, 283, 312, 349, 352, 354, 373, 400, 422, 438, 490, 497, 515, 594, 705, 788, 792, 827, 880, 884, 986], "q = (0, 0, 1/2)": [-148, -148, 109, 109, 136, 136, 161, 161, 217, 217, 257, 257, 261, 261, 302, 302, 302, 302, 363, 363, 382, 382, 418, 418, 446, 446, 490, 490, 635, 635, 763, 763, 889, 889, 904, 904], "q = (1, 0, 1/2) ≡ (0, 1, 1/2)": [-120, -120, 137, 137, 159, 159, 184, 184, 204, 204, 219, 219, 254, 254, 270, 270, 315, 315, 353, 353, 361, 361, 387, 387, 460, 460, 502, 502, 650, 650, 798, 798, 840, 840, 940, 940], "q = (1/2, 1/2, 1/2)": [69, 69, 129, 129, 175, 175, 211, 211, 221, 221, 245, 245, 274, 274, 285, 285, 319, 319, 340, 340, 357, 357, 395, 395, 441, 441, 505, 505, 699, 699, 770, 770, 851, 851, 925, 925]}, "dispersion_cm-1": {"(ζ, 0, 0)": {"ζ = 0": [-195, -154, 0, 0, 0, 162, 173, 178, 182, 220, 229, 256, 256, 278, 325, 331, 353, 354, 357, 366, 384, 384, 388, 389, 435, 461, 478, 485, 576, 758, 769, 772, 870, 887, 901, 906], "ζ = 1/2*": [-220, 114, 126, 129, 159, 176, 189, 202, 236, 237, 249, 251, 258, 273, 282, 289, 303, 334, 337, 352, 354, 368, 372, 418, 444, 479, 482, 494, 708, 710, 759, 778, 861, 866, 890, 942], "ζ = 1": [-207, -144, 114, 115, 153, 165, 168, 188, 211, 212, 220, 242, 249, 252, 266, 273, 283, 312, 349, 352, 354, 373, 400, 422, 438, 490, 497, 515, 594, 705, 788, 792, 827, 880, 884, 986]}, "(0, ζ, 0)": {"ζ = 0": [-195, -154, 0, 0, 0, 162, 173, 178, 182, 220, 229, 256, 256, 274, 293, 325, 338, 357, 357, 366, 384, 386, 388, 389, 435, 461, 478, 535, 576, 694, 769, 772, 820, 901, 906, 991], "ζ = 1/2*": [-201, -160, 79, 83, 100, 166, 166, 174, 198, 222, 226, 239, 240, 278, 282, 304, 311, 317, 340, 369, 371, 394, 395, 407, 442, 459, 497, 523, 586, 701, 780, 783, 829, 889, 890, 991], "ζ = 1": [-207, -144, 114, 115, 153, 165, 168, 188, 211, 212, 220, 242, 249, 252, 266, 273, 283, 312, 349, 352, 354, 373, 400, 422, 438, 490, 497, 515, 594, 705, 788, 792, 827, 880, 884, 986]}, "(0, 0, ζ)": {"ζ = 0": [-195, -154, 0, 0, 0, 162, 173, 178, 182, 220, 245, 256, 256, 274, 278, 325, 338, 354, 357, 384, 384, 388, 389, 414, 435, 461, 485, 488, 576, 694, 758, 772, 876, 887, 901, 906], "ζ = 1/4*": [-157, -156, 58, 75, 83, 161, 163, 164, 193, 218, 249, 259, 264, 272, 274, 306, 336, 348, 358, 360, 371, 395, 407, 418, 437, 456, 488, 489, 595, 675, 759, 769, 882, 888, 903, 905], "ζ = 1/2": [-148, -148, 109, 109, 136, 136, 161, 161, 217, 217, 257, 257, 261, 261, 302, 302, 302, 302, 363, 363, 382, 382, 418, 418, 446, 446, 490, 490, 635, 635, 763, 763, 889, 889, 904, 904]}}, "density_of_states": {"bin_width_cm-1": 50, "percent_of_modes": [0, 2, 7, 9, 10, 13, 8, 12, 6, 5, 3, 0, 1, 3, 2, 6, 3, 3, 4, 1], "percent_imaginary": 3.7}, "mean_frequency_cm-1": null, "zero_point_energy_meV_per_atom": null, "vibrational_entropy_J_per_K_mol_atoms": null, "isochoric_heat_capacity_J_per_K_mol_atoms": null}, "structure": {"cell": {"a": 5.591, "b": 8.122, "c": 6.339}, "sites": [["Mn", "4a", 0, 0, 0], ["V", "4c", 0, 0.3521, 0.25], ["O", "8f", 0, 0.2286, 0.0365], ["O", "8g", 0.2425, 0.9739, 0.25]], "relaxed_in": "r²SCAN+U (U = 1.7 eV on Mn and 1 eV on V)", "starting_structure": "a calculated one from the Materials Project"}, "ground_state": {"method": "r²SCAN+U", "program": "our DFT code", "energy_above_hull_meV_per_atom": 19, "magnetic_order": "antiferromagnetic"}, "notes_on_the_results": {"notes": ["There are imaginary modes at 5 of the 6 wavevectors that were calculated. The lowest calculated mode is 213i cm⁻¹ at q = (1/2, 1/2, 0). It has 86% of its kinetic energy on O and 14% on V, and moves the atoms mostly along c. O moves furthest. So the crystal would distort at 0 K, unless zero-point motion prevents it. Heat can make such a structure stable, which harmonic phonons can't show.", "The sums over the modes don't count as values, since they need every mode to be real. With every imaginary mode, which is 3.7% of all, taken as a real one of the same size, the sums over the zone give a mean frequency of 400 cm⁻¹, a zero-point energy of 74.4 meV per atom, and at 298 K an entropy of 17.6 and a heat capacity of 18.2 J/(K·mol of atoms). The lowest gap in the spectrum runs from 422 to 435 cm⁻¹.", "The forces are those of its calculated antiferromagnetic order at 0 K.", "The remaining notes are on the crystal's structure and ground state.", "Another structure of this formula, one from the Materials Project in space group Imma, lies 13 meV per atom below the crystal."]}, "run_times": {"this_property": ["Our DFT code, r²SCAN+U single point, 55 runs (spin-polarised): from 18 s (24 atoms, 192 k-points) to 1.8 min (48 atoms, 96 k-points) on 16 vCPUs, summing to 64 min.", "Our DFT code, PBEsol+U single point, 4 runs (24 atoms, spin-polarised): from 11 s (24 k-points, light settings) to 18 s (36 k-points) on 4 vCPUs (AMD EPYC), summing to 55 s.", "Our DFT code, PBEsol+U single point, 2 runs (24 atoms, spin-polarised): 8 s (144 k-points) and 13 s (192 k-points) on 16 vCPUs (AMD EPYC).", "Our DFT code, PBEsol+U search for the lowest filling of the orbitals, 2 runs (24 atoms, 12 k-points, spin-polarised, light settings): 8 to 10 s each on 4 vCPUs (AMD EPYC).", "Our DFT code, PBEsol+U relaxation (24 atoms, 72 k-points, spin-polarised, 6 steps): 9 s on 16 vCPUs (AMD EPYC).", "Our DFT code, PBEsol+U single point with band energies, 3 runs (24 atoms, 144 k-points, spin-polarised): from 8 s (bands at 7 k-points) to 19 s (bands at 114 k-points) on 16 vCPUs, summing to 38 s.", "Our DFT code, PBEsol+U DFPT permittivity and Born charges with their ground state (24 atoms, 144 k-points, further k-points of its own for the field's response, spin-polarised): 73 s on 16 vCPUs (AMD EPYC).", "phonopy, phonon spectrum and thermal properties from given force constants (12 atoms): 3 s on 4 vCPUs (AMD EPYC).", "phonopy, phonon density of states from given force constants (12 atoms): 2 s on 4 vCPUs (AMD EPYC).", "phonopy, phonon dispersion from given force constants (12 atoms): 2 s on 4 vCPUs (AMD EPYC).", "Together these used 18 vCPU-hours."]}}